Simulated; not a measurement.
{"molecule": "Cu(acac)(NMe3)", "what": "How (acetylacetonato)(trimethylamine)copper ionises, takes up an electron and breaks into ions, in the gas", "formula": "C8H16CuNO2", "ligands": {"acac": "acetylacetonato", "NMe3": "trimethylamine"}, "about": "Each species is calculated as one molecule in vacuum, in its lowest form found. Molecules are chosen to fill series, and some have never been made.", "series": ["The ions of Cu(NMe3)X, in the gas", "The ions of Cu(acac)L (L neutral), in the gas", "Ions by the loss of X from Cu(NMe3)X, in the gas", "Ions by the loss of acac from Cu(acac)L (L neutral), in the gas", "Ions by the loss of NMe3 from Cu(NMe3)X, in the gas", "Ions by the loss of L from Cu(acac)L (L neutral), in the gas"], "method": {"program": "PySCF 2.15.1, with density fitting. Our own code converges most of its orbitals, by direct minimisation, moves the atoms, and does some of its sums in a faster order.", "structures": "Relaxed in ωB97X-D3(BJ) and def2-TZVP (def2-SVP on C and H past 12 atoms), with core potentials beyond Kr, and with diffuse s and p functions for an anion. Differences of its forces gave the harmonic vibrations. Hirshfeld's charges and spins rest on spherical, spin-restricted Hartree–Fock atoms in their ground configurations, with fractional fillings.", "search": "A neutral's shapes, conformers and spins were searched with the learned potential OrbMol-v2, and then with DFT. Each ion was relaxed in its likely spins, first in def2-SVP, from the neutral's structure, from forms that the potential proposed and, with up to 8 atoms, from stretched and bent ones. It's the lowest form that any start reached, even if its bonds changed. Other isomers weren't searched for, and may lie lower.", "energies": "Differences of single points on those structures, with all electrons and scalar relativity (X2C), in x2c-TZVPPall with diffuse s, p and d functions (on H, x2c-TZVPall with a diffuse s). Each electronic state is the lowest found in ωB97X-D3(BJ), and the other methods start from it. Open shells are unrestricted, and so is a singlet where that was found to lower it. The main method is ωB97M-V, whose VV10 term is added after convergence, and B2GP-PLYP is a double hybrid. Each species has the spin that is lowest in ωB97M-V, unless all three other functionals put another lower. PBE0, and r²SCAN more so, tend to spread a hole or an extra electron too widely, which makes such ions too stable. An anion counts only if it holds its electron, in ωB97M-V and at its own structure, since the energy of one that doesn't depends on the basis.", "shared_terms": "Every method's value includes the same spin–orbit shift, from two-component X2C with Boettger's screening, in a split-valence basis, with 30% exact and 70% non-collinear Slater exchange, whose spin part is scaled where a transition metal's spin would otherwise change. In tests that scaling itself lowered a state by up to 0.14 eV (2% of an ionisation energy), and which states had it isn't recorded. The shift can also miss much of a degenerate level's lowering, which matters most in small radicals of heavy metals. Adiabatic values and thresholds are for 0 K, with the same unscaled zero-point energies. Vertical ones have none. An affinity is positive where the anion lies below the neutral.", "neutrals_whose_search_was_refined_in_PBE0-D3(BJ)_in_dft": ["Cu(acac)(NMe3)", "acac", "Cu(acac)", "NMe3"]}, "checks_against_measurements": ["On 24 measured vertical ionisation energies of transition metals' compounds (d⁰ and d¹⁰ halides and oxides, metallocenes and two carbonyls), ωB97M-V is off by a mean of 0.22 eV (2.3%), which passes the limit of 5% that was set beforehand, as do its trends. It had no case like this one, so this counts as unchecked.", "On 23 measured adiabatic ionisation energies of transition metals' compounds (small oxides, carbonyls, Cp compounds and three monofluorides), ωB97M-V is off by a mean of 0.22 eV (2.9%), which passes the limit of 5% that was set beforehand, as do its trends. It had no case like this one, so this counts as unchecked.", "On 16 measured thresholds of dissociative ionisation (of halomethanes, three hydrides and three carbonyls), ωB97M-V is off by a mean of 0.25 eV (2.1%), which passes the limit of 3% that was set beforehand, as do its trends. It had no case like this one, so this counts as unchecked.", "Vertical affinities and the other thresholds have no check of their own."], "check_of_the_search": "120 of these molecules, of up to 25 atoms, were drawn at random and calculated again from other starts, with twice the search. Of 63 main-group ones, 59 kept their ionisation energies and adiabatic affinity within 0.05 eV (about 0.5% of an ionisation energy), and in 1 a value changed by over 0.2 eV or only one search found the ion. Of 57 with a transition metal, 54 kept their ionisation energies and adiabatic affinity within 0.05 eV (about 0.5% of an ionisation energy), and in none a value changed by over 0.2 eV or only one search found the ion.", "check_in_a_second_code": "Psi4 1.11 repeated ωB97M-V's single points for 56 small molecules drawn at random, from its own first guess and with no search for the electronic state. Of 99 adiabatic ionisation energies and affinities, 88 agree within 0.02 eV (about 0.2% of an ionisation energy, or 1% of an affinity), and 9 differ by over 0.1 eV. In 8 of those Psi4's total energies are the higher, as they would be if it stopped in a higher state. The median difference is 0.3 meV. ", "doubts": ["Some of these results are doubtful; see the notes after them."], "ionisation": {"vertical_ionisation_energy": {"eV": {"ωB97M-V": 6.8, "PBE0-D3(BJ)": 6.52, "r²SCAN-D4": 6.37, "B2GP-PLYP-D3(BJ)": 7.49}, "agreement": "They agree on its sign, and span 1.12 eV (16% of ωB97M-V's).", "of_which_eV": {"spin–orbit": 0.0}}, "adiabatic_ionisation_energy": {"eV": {"ωB97M-V": 6.36, "PBE0-D3(BJ)": 6.12, "r²SCAN-D4": 6.0, "B2GP-PLYP-D3(BJ)": 6.97}, "agreement": "They agree on its sign, and span 0.97 eV (15% of ωB97M-V's).", "of_which_eV": {"zero-point": 0.05, "spin–orbit": 0.0}}, "the_ion's_relaxation_from_the_neutral's_structure_in_ωB97M-V_eV": -0.49, "the_orbital_that_is_emptied_in_ωB97M-V": {"percent_on": {"Cu 3d": 57, "O 2p": 24, "Cu 4s": 7}, "rms_radius_Å": 1.6, "without_that_electron_it_is_a": "doublet"}}, "attachment": {"notes": ["At the neutral's structure, Cu(acac)(NMe3)⁻ isn't bound in these calculations, so no vertical affinity is given.", "The lowest form found of Cu(acac)(NMe3)⁻ doesn't hold its electron in ωB97M-V.", "With its dipole of 3.5 D in ωB97M-V, the neutral may hold an electron very weakly at its own structure, farther out than these bases reach."]}, "breaking": {"a_threshold_is": "The least energy that an electron has to bring, for two parts at rest in their lowest forms. An ion can appear later than that, since no barrier or rate of breaking is calculated, and attachment happens only at the molecule's resonances, which aren't calculated either. A negative threshold means that the step gives out energy. To break a bond into neutrals or an ion pair, an electron usually has to excite the molecule first, which can take several eV more than the energy given. Only the breaks that are listed were calculated, and another, such as one within a ligand or the loss of H2 or HX, may need less.", "breaks": [{"parts": [{"species": "Cu(NMe3)", "name": "(trimethylamine)copper", "spins": {"Cu(NMe3)": "doublet", "Cu(NMe3)⁺": "singlet", "Cu(NMe3)⁻": "singlet"}, "in_ωB97M-V_eV": {"adiabatic ionisation energy": 5.47, "adiabatic electron affinity, to Cu(NMe3)⁻ (as loosely held pieces)": 0.67}, "notes": ["Cu(NMe3)⁻ has 1 stretched or broken Cu–N bond (4.71 Å). Without the long bond, its pieces are Cu (Hirshfeld charge -0.87) and C3H9N (Hirshfeld charge -0.12).", "In the search's def2-SVP, the lowest form with the neutral's bonds is a singlet 0.2 eV higher, which may not be a minimum."]}, {"species": "acac", "name": "the neutral radical of the acetylacetonato ligand", "spins": {"acac": "doublet", "acac⁺": "singlet", "acac⁻": "singlet"}, "in_ωB97M-V_eV": {"adiabatic ionisation energy, to acac⁺ (rearranged)": 8.28, "adiabatic electron affinity": 2.71}, "notes": ["acac⁺ has 1 new O–C contact at a bonding distance (1.54 Å).", "In the search's def2-SVP, the lowest form with the neutral's bonds is a triplet 1.3 eV higher, which may not be a minimum."]}], "thresholds": [{"bond dissociation energy at 0 K": "Cu(acac)(NMe3) → Cu(NMe3) + acac", "eV": {"ωB97M-V": 4.1, "PBE0-D3(BJ)": 3.94, "r²SCAN-D4": 4.09, "B2GP-PLYP-D3(BJ)": 4.27}, "agreement": "They agree on its sign, and span 0.33 eV (8% of ωB97M-V's).", "of_which_eV": {"zero-point": -0.11, "spin–orbit": 0.0}}, {"dissociative ionisation": "e⁻ + Cu(acac)(NMe3) → Cu(NMe3)⁺ + acac + 2 e⁻", "eV": {"ωB97M-V": 9.56, "PBE0-D3(BJ)": 9.55, "r²SCAN-D4": 9.89, "B2GP-PLYP-D3(BJ)": 9.78}, "agreement": "They agree on its sign, and span 0.34 eV (4% of ωB97M-V's).", "of_which_eV": {"zero-point": -0.09, "spin–orbit": 0.0}, "dissociation_energy_of_Cu(acac)(NMe3)⁺_into_these_in_ωB97M-V_eV": 3.21}, {"dissociative ionisation": "e⁻ + Cu(acac)(NMe3) → Cu(NMe3) + acac⁺ (rearranged) + 2 e⁻", "eV": {"ωB97M-V": 12.38, "PBE0-D3(BJ)": 12.31, "r²SCAN-D4": 12.51, "B2GP-PLYP-D3(BJ)": 12.59}, "agreement": "They agree on its sign, and span 0.28 eV (2% of ωB97M-V's).", "of_which_eV": {"zero-point": -0.09, "spin–orbit": 0.0}, "dissociation_energy_of_Cu(acac)(NMe3)⁺_into_these_in_ωB97M-V_eV": 6.02}, {"dissociative attachment": "e⁻ + Cu(acac)(NMe3) → Cu(NMe3)⁻ (as loosely held pieces) + acac", "eV": {"ωB97M-V": 3.43, "PBE0-D3(BJ)": 3.25, "r²SCAN-D4": 3.49, "B2GP-PLYP-D3(BJ)": 3.7}, "agreement": "They agree on its sign, and span 0.45 eV (13% of ωB97M-V's).", "of_which_eV": {"zero-point": -0.16, "spin–orbit": 0.0}}, {"dissociative attachment": "e⁻ + Cu(acac)(NMe3) → Cu(NMe3) + acac⁻", "eV": {"ωB97M-V": 1.38, "PBE0-D3(BJ)": 1.26, "r²SCAN-D4": 1.38, "B2GP-PLYP-D3(BJ)": 1.46}, "agreement": "They agree on its sign, and span 0.20 eV (14% of ωB97M-V's).", "of_which_eV": {"zero-point": -0.11, "spin–orbit": 0.0}}, {"ion pair": "e⁻ + Cu(acac)(NMe3) → Cu(NMe3)⁺ + acac⁻ + e⁻", "eV": {"ωB97M-V": 6.85, "PBE0-D3(BJ)": 6.87, "r²SCAN-D4": 7.18, "B2GP-PLYP-D3(BJ)": 6.97}, "agreement": "They agree on its sign, and span 0.33 eV (5% of ωB97M-V's).", "of_which_eV": {"zero-point": -0.08, "spin–orbit": 0.0}}]}, {"parts": [{"species": "Cu(acac)", "name": "(acetylacetonato)copper", "spins": {"Cu(acac)": "singlet", "Cu(acac)⁺": "doublet", "Cu(acac)⁻": "doublet"}, "in_ωB97M-V_eV": {"adiabatic ionisation energy": 7.74, "adiabatic electron affinity": 0.3}}, {"species": "NMe3", "name": "trimethylamine", "spins": {"NMe3": "singlet", "NMe3⁺": "doublet"}, "in_ωB97M-V_eV": {"adiabatic ionisation energy": 7.72}, "notes": ["No form of NMe3⁻ was found that holds its electron and lies less than 1 eV above NMe3, in ωB97X-D3(BJ) and without zero-point energy."]}], "thresholds": [{"bond dissociation energy at 0 K": "Cu(acac)(NMe3) → Cu(acac) + NMe3", "eV": {"ωB97M-V": 1.27, "PBE0-D3(BJ)": 1.27, "r²SCAN-D4": 1.44, "B2GP-PLYP-D3(BJ)": 1.39}, "agreement": "They agree on its sign, and span 0.17 eV (13% of ωB97M-V's).", "of_which_eV": {"zero-point": -0.07, "spin–orbit": 0.0}}, {"dissociative ionisation": "e⁻ + Cu(acac)(NMe3) → Cu(acac)⁺ + NMe3 + 2 e⁻", "eV": {"ωB97M-V": 9.0, "PBE0-D3(BJ)": 8.75, "r²SCAN-D4": 8.7, "B2GP-PLYP-D3(BJ)": 9.8}, "agreement": "They agree on its sign, and span 1.10 eV (12% of ωB97M-V's).", "of_which_eV": {"zero-point": -0.06, "spin–orbit": 0.0}, "dissociation_energy_of_Cu(acac)(NMe3)⁺_into_these_in_ωB97M-V_eV": 2.65}, {"dissociative ionisation": "e⁻ + Cu(acac)(NMe3) → Cu(acac) + NMe3⁺ + 2 e⁻", "eV": {"ωB97M-V": 8.99, "PBE0-D3(BJ)": 8.83, "r²SCAN-D4": 8.91, "B2GP-PLYP-D3(BJ)": 9.09}, "agreement": "They agree on its sign, and span 0.26 eV (3% of ωB97M-V's).", "of_which_eV": {"zero-point": -0.11, "spin–orbit": 0.0}, "dissociation_energy_of_Cu(acac)(NMe3)⁺_into_these_in_ωB97M-V_eV": 2.64}, {"dissociative attachment": "e⁻ + Cu(acac)(NMe3) → Cu(acac)⁻ + NMe3", "eV": {"ωB97M-V": 0.97, "PBE0-D3(BJ)": 0.86, "r²SCAN-D4": 0.93, "B2GP-PLYP-D3(BJ)": 1.12}, "agreement": "They agree on its sign, and span 0.26 eV (27% of ωB97M-V's).", "of_which_eV": {"zero-point": -0.12, "spin–orbit": 0.0}}, {"ion pair": "e⁻ + Cu(acac)(NMe3) → Cu(acac)⁻ + NMe3⁺ + e⁻", "eV": {"ωB97M-V": 8.7, "PBE0-D3(BJ)": 8.42, "r²SCAN-D4": 8.39, "B2GP-PLYP-D3(BJ)": 8.82}, "agreement": "They agree on its sign, and span 0.43 eV (5% of ωB97M-V's).", "of_which_eV": {"zero-point": -0.16, "spin–orbit": 0.0}}]}], "notes": ["In ωB97M-V the lowest dissociative ionisation here is e⁻ + Cu(acac)(NMe3) → Cu(acac) + NMe3⁺ + 2 e⁻, at 8.99 eV. Another is lower in PBE0-D3(BJ) and r²SCAN-D4.", "In ωB97M-V the lowest dissociative attachment here is e⁻ + Cu(acac)(NMe3) → Cu(acac)⁻ + NMe3, at 0.97 eV. It's the lowest in the other methods too."]}, "structures": [{"species": "Cu(acac)(NMe3)", "spin": "singlet", "in_ωB97X-D3(BJ)": {"parts": [{"part": "Cu", "count": 1, "Hirshfeld_charge_e": 0.3}, {"part": "acac", "count": 1, "distances_Å": {"Cu–O": [1.898, 2.136]}, "Hirshfeld_charge_e": -0.48}, {"part": "NMe3", "count": 1, "distances_Å": {"Cu–N": 1.992}, "Hirshfeld_charge_e": 0.18}], "angles_degrees": {"N–Cu–O": [99, 165], "O–Cu–O": [96]}, "zero_point_energy_eV": 6.443, "atoms_Å": "Cu 0.000 0.000 0.000; C 3.494 -2.199 -0.648; C 2.566 -1.003 -0.562; O 1.379 -1.289 -0.200; C 3.083 0.266 -0.878; C 2.394 1.507 -0.863; C 3.174 2.754 -1.247; O 1.185 1.687 -0.562; H 4.511 -1.931 -0.963; H 3.072 -2.928 -1.358; H 3.535 -2.692 0.336; H 4.134 0.299 -1.167; H 3.134 3.470 -0.411; H 2.681 3.232 -2.108; H 4.223 2.548 -1.499; C -2.075 1.635 -0.906; N -1.720 0.944 0.347; C -2.817 0.062 0.768; C -1.440 1.944 1.393; H -2.974 2.265 -0.766; H -2.279 0.892 -1.690; H -1.229 2.260 -1.222; H -2.537 -0.458 1.694; H -3.745 0.641 0.946; H -3.008 -0.688 -0.011; H -1.170 1.433 2.327; H -0.596 2.569 1.073; H -2.328 2.581 1.575"}}, {"species": "Cu(acac)(NMe3)⁺", "spin": "doublet", "⟨S²⟩_in_ωB97M-V": 0.75, "spins_relaxed": ["doublet", "quartet"], "starts_relaxed": {"by the learned potential": 28, "by DFT": 3}, "in_ωB97X-D3(BJ)": {"parts": [{"part": "Cu", "count": 1, "Hirshfeld_charge_e": 0.7, "Hirshfeld_spin": 0.66}, {"part": "acac", "count": 1, "distances_Å": {"Cu–O": [1.812, 1.877]}, "Hirshfeld_charge_e": -0.06, "Hirshfeld_spin": 0.28}, {"part": "NMe3", "count": 1, "distances_Å": {"Cu–N": 1.954}, "Hirshfeld_charge_e": 0.36, "Hirshfeld_spin": 0.06}], "angles_degrees": {"N–Cu–O": [99, 162], "O–Cu–O": [99]}, "zero_point_energy_eV": 6.491, "atoms_Å": "Cu 0.000 0.000 0.000; C 2.790 2.331 -1.991; C 2.188 1.165 -1.260; O 0.955 1.326 -0.923; C 2.956 0.021 -0.995; C 2.496 -1.121 -0.325; C 3.398 -2.296 -0.092; O 1.299 -1.256 0.134; H 3.841 2.160 -2.250; H 2.706 3.232 -1.363; H 2.211 2.515 -2.909; H 3.990 0.020 -1.338; H 2.950 -3.189 -0.554; H 3.466 -2.487 0.990; H 4.403 -2.133 -0.501; C -2.233 1.211 -1.200; N -1.720 0.914 0.160; C -2.664 0.028 0.884; C -1.523 2.179 0.910; H -3.198 1.739 -1.133; H -2.377 0.273 -1.754; H -1.505 1.839 -1.730; H -2.272 -0.194 1.887; H -3.646 0.519 0.990; H -2.798 -0.910 0.327; H -1.142 1.956 1.917; H -0.797 2.805 0.375; H -2.480 2.718 1.001"}}], "notes_on_the_results": {"doubts": ["The double hybrid lies 0.79 eV outside the other functionals' range for e⁻ + Cu(acac)(NMe3) → Cu(acac)⁺ + NMe3 + 2 e⁻ (and over 0.6 eV for the adiabatic ionisation energy and the vertical ionisation energy). Either side may be wrong, as where one determinant describes a species badly."]}, "run_times": ["ωB97X-D3(BJ) relaxations of a neutral species, with its vibrations, and its single points in four functionals and with spin–orbit coupling, and its ions at that structure, its Hartree–Fock orbitals and its dipole in small fields, in PySCF (28 atoms): 2,140 s on 16 vCPUs (Intel Xeon).", "search over the ions' shapes, conformers and spins, with the learned potential OrbMol-v2, 5 runs (13 to 28 atoms): 40 to 153 s each on 4 vCPUs (AMD EPYC).", "ωB97X-D3(BJ) relaxations of a cation, with its vibrations, and its single points in four functionals and with spin–orbit coupling, in PySCF (28 atoms): 2,451 s on 16 vCPUs (Intel Xeon).", "ωB97X-D3(BJ) relaxations of an anion, in PySCF (28 atoms): 2,684 s on 16 vCPUs (AMD EPYC).", "search over shapes, conformers and spins, with the learned potential OrbMol-v2 (14 atoms): 22 s on 4 vCPUs (Intel Xeon).", "ωB97X-D3(BJ) relaxations of a neutral species, with its vibrations, and its single points in four functionals and with spin–orbit coupling, and its ions at that structure, its Hartree–Fock orbitals and its dipole in small fields, in PySCF, 2 runs (13 to 14 atoms): 304 to 974 s each on 4 vCPUs (AMD EPYC).", "ωB97X-D3(BJ) relaxations of a cation, with its vibrations, and its single points in four functionals and with spin–orbit coupling, in PySCF, 2 runs (13 to 14 atoms): 242 to 409 s each on 4 vCPUs (AMD EPYC).", "ωB97X-D3(BJ) relaxations of an anion, with its vibrations, and its single points in four functionals and with spin–orbit coupling, in PySCF (14 atoms): 696 s on 4 vCPUs (AMD EPYC).", "ωB97X-D3(BJ) relaxations of a neutral species, with its vibrations, and its single points in four functionals and with spin–orbit coupling, and its ions at that structure, its Hartree–Fock orbitals and its dipole in small fields, in PySCF, 2 runs (14 to 15 atoms): 653 to 777 s each on 8 vCPUs (AMD EPYC, Intel Xeon).", "ωB97X-D3(BJ) relaxations of a cation, with its vibrations, and its single points in four functionals and with spin–orbit coupling, in PySCF, 2 runs (14 to 15 atoms): 431 to 1,081 s each on 8 vCPUs (AMD EPYC).", "ωB97X-D3(BJ) relaxations of an anion, with its vibrations, and its single points in four functionals and with spin–orbit coupling, in PySCF, 2 runs (14 to 15 atoms): 517 to 1,000 s each on 8 vCPUs (AMD EPYC, Intel Xeon).", "ωB97X-D3(BJ) relaxations of an anion, in PySCF (13 atoms): 129 s on 4 vCPUs (AMD EPYC)."]}